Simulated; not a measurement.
{"formula": "YbP", "space_group": "Fm-3m", "property": "the elastic constants, and the bulk, shear and Young's moduli", "method": {"name": "small strains, starting from the crystal as relaxed in PBEsol", "program": "our DFT code", "run_in": "PBEsol", "as_run": ["Our DFT code strained the relaxed crystal, in PBEsol."], "in_general": "The cell is strained slightly along each independent direction, its atoms are relaxed, and the elastic constants are read from the stresses, in the ground state's own method and magnetic order. The moduli are Hill's means for a dense polycrystal at 0 K. They say how a perfect crystal gives at first, and nothing of when it yields or breaks. Our DFT code, VASP or ABINIT gives the forces and stresses, and our own scripts fit the constants to them. Outside our DFT code they also relax the atoms, and they correct VASP's stress for its cutoff."}, "notes": ["Our DFT code strained the relaxed crystal, in PBEsol."], "caution": "Some of these results are doubtful; see the notes after them.", "structure": {"cell": {"a": 5.516}, "sites": [["Yb", "4a", 0, 0, 0], ["P", "4b", 0.5, 0.5, 0.5]], "relaxed_in": "PBEsol", "starting_structure": "a calculated one from the Materials Project"}, "values": {"bulk_modulus_in_GPa": 73, "shear_modulus_in_GPa": 44, "Young's_modulus_in_GPa": 109}, "notes_on_the_results": {"notes": ["Elastic constants in GPa (atoms relaxed under strains of about 2%): C₁₁ = 191, C₁₂ = 14.0, C₄₄ = 26.2.", "A polycrystal, by Hill's mean: bulk modulus 73.0 GPa, shear modulus 43.8 GPa, Young's modulus 109 GPa, Poisson's ratio 0.25. The crystal is so anisotropic that the mean is only a rough guide, since Reuss's and Voigt's bounds put the shear modulus between 36.4 and 51.1 GPa."]}, "run_times": {"this_calculation": ["Our DFT code, PBEsol relaxation in a fixed cell for the elastic constants, 2 runs (2 atoms, 21×21×21 k-mesh, 1 step): 6 s each on 16 vCPUs (AMD EPYC)."]}}